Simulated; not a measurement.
{"formula": "MgSn3Br2Cl6", "space_group": "C2/m", "property": "effective masses", "method": {"name": "r²SCAN+rVV10 without spin–orbit coupling or phonons, as the bare bands' conductivity masses, averaged over each edge's carriers at 300 K", "program": "The DFT code and BoltzTraP2 26.3.1", "known_error": "In our tests against HSE06 with spin–orbit coupling, r²SCAN's mean masses were 8% off for the electrons of 12 semiconductors and 13% off for the holes of nine, which were mostly too light."}, "notes": ["A carrier's mass is the harmonic mean over directions.", "The distance to the next band is the least at one k-point, among the states within 0.1 eV of the edge.", "Spin–orbit coupling on its heavy atoms can change the masses markedly.", "Coordinates of k are in the reciprocal axes of the conventional cell.", "The remaining notes are on the crystal's structure and ground state.", "The gap of a halide in r²SCAN+rVV10 is typically 25 to 35% too narrow, by our tests."], "values": {"electron_mass_mₑ": 0.76, "electron_masses_by_direction_mₑ": {"at 10° from [10−1]": 0.43, "along b": 0.82, "at 32° from [101]": 2.7}, "electron_density_of_states_mass_mₑ": 0.93, "effective_density_of_conduction_states_at_300_K_per_cm3": 2.3e+19, "conduction_bottom_at": "Γ", "distance_to_the_next_conduction_band_eV": 0.35, "hole_mass_mₑ": 1.3, "hole_masses_by_direction_mₑ": {"at 17° from c": 0.96, "along b": 1.5, "at 17° from the normal to the bc plane": 1.6}, "hole_density_of_states_mass_mₑ": 2.7, "effective_density_of_valence_states_at_300_K_per_cm3": 1.1e+20, "valence_top_at": "zone-boundary point k = (0.5, 0.5, 0)", "distance_to_the_next_valence_band_eV": 0.45}, "structure": {"cell": {"a": 14.217, "b": 7.871, "c": 6.203, "beta": 92.76}, "sites": [["Mg", "2a", 0, 0, 0], ["Sn", "2d", 0, 0.5, 0.5], ["Sn", "4e", 0.25, 0.25, 0], ["Br", "4i", 0.3152, 0, 0.6866], ["Cl", "4i", 0.1485, 0, 0.2284], ["Cl", "8j", 0.072, 0.2318, 0.7716]], "relaxed_in": "r²SCAN+rVV10", "starting_structure": "a calculated one from the Alexandria database"}, "ground_state": {"method": "r²SCAN+rVV10", "program": "dft", "energy_above_hull_meV_per_atom": 85, "magnetic_order": "none"}, "run_times": {"this_property": ["r²SCAN+rVV10 single point with band energies, 5 runs (12 atoms, 30 k-points): from 7 s (bands at 48 k-points) to 30 s (bands at 320 k-points) on 16 vCPUs (Intel Xeon), summing to 85 s.", "BoltzTraP2, band interpolation and Boltzmann transport (12 atoms, 4 bands, 569 irreducible k-points): 3 s on 4 vCPUs (AMD EPYC).", "Together these used 23 vCPU-minutes."]}}